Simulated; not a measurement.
{"formula": "Mg4PdGa", "space_group": "I422", "property": "optical response and colour of a metal", "method": {"name": "r²SCAN", "program": "dft", "known_error": "In our tests on 21 metals, its reflectance near 633 nm missed the measured one by 4 percentage points in the median, but by 19 to 28 in copper, TiN and AuAl₂, and in an earlier test by 38 in VN."}, "notes": ["The spectrum is that of independent particles, without local fields or spin–orbit coupling. The free electrons' damping isn't calculated, but taken as 0.1 eV. The transitions between bands are smeared by 0.1 eV, and their lifetimes, which would smooth peaks and dips, are left out.", "A reflectance is a flat surface's at normal incidence, and the colour is that of its mirror reflection in daylight. They and ε are means over polarisations. The film is free-standing and has that mean ε, and the sunlight is AM1.5G. The sphere is far smaller than the wavelength, and a value for a range is a mean over photon energy.", "The lowest plasmon is taken as the first energy at which ε₁ rises through zero with an ε₂ under 2, or under 5 if that zero is sharp. The strongest peak of energy loss can lie far higher. Over 8 eV ε₁ often grazes zero, so the plasmon can be many eV wide, and another zero could have counted. Its energy hasn't been tested against measurement."], "values": {"unscreened_plasma_energy_of_free_electrons_eV": 5.82, "least_unscreened_plasma_energy_over_polarisations_eV": 5.64, "polarisation_of_plasmon_and_onset": "none, as they are those of the mean ε", "lowest_plasmon_eV": 12.04, "interband_onset_eV": null, "reflectance_percent": {"450 nm": 71, "550 nm": 76, "633 nm": 77, "650 nm": 77}, "permittivity_at_633_nm": {"ε1": -18, "ε2": 17}, "interband_ε2": {"0.5 eV": 115, "0.75 eV": 85, "1 eV": 54, "1.25 eV": 38, "1.5 eV": 22, "2 eV": 16, "3 eV": 7.4, "5 eV": 2.8}, "plasmonic_quality_−ε1/ε2_at_633_nm": 1.1, "colour_CIELAB": {"L*": 90, "a*": -1, "b*": 4, "C*": 4}, "sunlight_absorbed_by_an_opaque_piece_percent": 22, "daylight_through_a_10_nm_film_percent": 25, "width_of_hyperbolic_range_eV": 0.0, "absorption_of_a_small_sphere_in_water_um2_per_um3": {"400 to 700 nm": 16, "700 to 1350 nm": 2.4}, "mean_interband_ε2_from_800_to_2500_nm": 62}, "structure": {"cell": {"a": 6.649, "c": 5.2}, "sites": [["Mg", "8j", 0.163, 0.663, 0.25], ["Pd", "2a", 0, 0, 0], ["Ga", "2b", 0, 0, 0.5]], "relaxed_in": "r²SCAN", "starting_structure": "a calculated one from the Alexandria database"}, "ground_state": {"method": "r²SCAN", "program": "dft", "energy_above_hull_meV_per_atom": 0, "magnetic_order": "none"}, "notes_on_the_results": {"notes": ["The free electrons' plasma energy is 5.82 eV (5.9 across c and 5.6 along c). With the transitions between bands, the lowest plasmon lies at 12.04 eV, where the mean ε₁ rises through zero and ε₂, with the free electrons' part, is 0.62.", "Up to 8 eV, the mean ε₂ of the transitions between bands has a local peak of 125 at 0.6 eV. It is already over 1 at 0.3 eV, the lowest energy that is looked at, so no onset is given. A clear window, in which it stays under 1 just above the plasmon, is looked for only where the plasmon lies under 5 eV.", "At 633 nm, depending on the polarisation, it reflects 79% across c and 73% along c, a contrast of 5 points by the unrounded values.", "The absorption of a small sphere of it in water has no strong, clear peak between 0.5 and 5 eV, but rises to 181 μm² per μm³ by 5 eV. The sphere's plasmon needs ε₁ near −3.5 and a small ε₂."]}, "run_times": {"this_property": ["r²SCAN single point with independent-particle optics (6 atoms, 500 k-points, 39 empty bands): 16 min on 4 vCPUs (AMD EPYC)."]}}